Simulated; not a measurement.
{"fragment": "Ru(CH2C(CH)CH2)", "formula": "RuC4H5", "face": "Ru(0001)", "about": "Part of a network of reactions for the thermal atomic layer deposition of Ru on itself. The slab was cut from the crystal at rev-vdW-DF2's lattice (a = 2.711, c = 4.276 Å), and is 6.4 Å thick, with its lowest 50% of atoms held. In rev-vdW-DF2's tests of this slab with Cl, CO and an adatom, a finer k-mesh than the energies' moved an energy of adsorption by up to 0.01 eV (0.5%), a wider cell (where the site was the same) by 0.01 eV (0.6%), and more held layers by 0.07 eV (3.3%), where the percentages are of those energies' mean size.", "method": "Plane-wave PAW DFT. rev-vdW-DF2 made the structures and vibrations, from starts that learned potentials proposed, and r²SCAN+rVV10, optB88-vdW and RPBE are single points on those structures. optB88-vdW is close kin to rev-vdW-DF2, so their agreement shows little, and RPBE has no dispersion, so it binds large fragments too weakly. A star marks what is adsorbed. Each fragment is alone in its cell on a clean face, where a film that grows is crowded and rough. Energies are electronic, with no zero-point energy unless they say so. The slab is Ru64, with its lowest 32 atoms held, in a cell of 1.02 nm² by 25 Å, with a dipole correction. Its k-mesh is 2×2 shifted for structures and 3×3 shifted for energies, which are extrapolated from a Gaussian smearing of 0.2 eV. Each energy had a search for lower electronic states. rev-vdW-DF2's also tested for a magnet, and the other methods have spin only where it found one. Free molecules and solids were relaxed in rev-vdW-DF2 too, in cells and meshes of their own, and each method has one cutoff for them and the slab. Atoms count as bonded within 1.22 times the sum of their covalent radii plus 0.1 Å, and hollows of different stacking aren't told apart. Wavenumbers are with the slab held still, so by the reduced mass the stretch of a bond to one of its atoms is too low, by up to about half where that atom is much the lighter.", "search": "The learned potential PET-MAD relaxed 64 starts, which were made by docking it at random sites. It then tried 32 changes to the lowest. Another learned potential relaxed 96 more starts. DFT relaxed 5 of the proposed structures.", "known_errors": ["Against 9 binding energies of H, O and small molecules on Ru, Rh and Ir, derived from measurements, the mean absolute error was 0.33 eV (29% of the mean size) in rev-vdW-DF2, 0.49 (43%) in r²SCAN+rVV10, 0.33 (29%) in optB88-vdW and 0.29 (25%) in RPBE. In rev-vdW-DF2, all of them were too strong. RPBE's error is mostly that of NH₃ and two alkanes, which it binds too weakly or not at all. In rev-vdW-DF2, 7 differences between them of over 0.2 eV (0.61 on average) were 25% off, and 100% had the right sign. So rev-vdW-DF2 missed our pass mark (0.2 eV and 25%, with differences under 50% off and 85% right in sign). Trends between faces are barely tested. No measured case had a halogen, a precursor or a large ligand, or was on Mo or a compound.", "In all 26 whole reactions that were checked against tabulated enthalpies (of metal halides, carbonyls and RuO₄), all four methods put the way from the gaseous precursor to the film too far uphill, by a mean 1.6 to 1.9 eV a molecule (47% to 57% of the mean size). Their spread doesn't show this error, and how it's shared among the steps is unknown.", "A random 75 early fragments were searched again, about three times as hard and from another seed. In rev-vdW-DF2 that found a state over 0.1 eV lower (3% of a mean formation energy) in 6 of them, by at most 0.8 eV. The larger ones among them had had about 50 to 65 starts on PET-MAD, where later ones have 112."], "first_starts_that_became_something_else_on_PET-MAD": {"Ru(CH2CCH2)(CH)*": 9, "Ru(CH2CCH2)C* + H*": 1}, "formation_energy_eV": {"reaction": "Ru(solid) + 4 CH4(g) → Ru(CH2C(CH)CH2)* + 5.5 H2(g)", "rev-vdW-DF2": 3.97, "r²SCAN+rVV10": 4.25, "optB88-vdW": 3.97, "RPBE": 5.52, "range": "1.55 eV, 35% of their mean size (0.28 eV without RPBE)", "signs": "agree"}, "in_rev-vdW-DF2": {"bonded": "Ru to 3 Ru; C to 1 Ru (×3)", "bonds_to_the_slab_Å": {"Ru1–Ru(s)": [2.35, 2.39, 2.6], "C2–Ru(s)": [2.09], "C5–Ru(s)": [2.17], "C8–Ru(s)": [2.19]}, "own_bonds_Å": {"Ru1–C2": 2.02, "C2–C4": 1.46, "C4–C5": 1.45, "C4–C8": 1.45}, "bader_charge_e": -0.42, "bader_charges_e": {"Ru1": 0.16, "C2": -0.34, "C4": -0.05, "C5": -0.16, "C8": -0.16}, "work_function_eV": {"clean": 5.3, "with_it": 4.52}, "d_band_centre_of_the_bonded_atoms_when_clean_eV": -1.46, "largest_move_of_a_slab_atom_Å": 0.16, "wavenumbers_cm-1": "97 105 123 186 197 289 335 386 410 464 563 624 669 698 721 846 871 931 987 992 1091 1262 1278 1408 1420 2932 2976 2986 3053 3059", "poses_and_their_eV_above_it_on_the_structures_mesh": [["Ru to 3 Ru; C to 1 Ru (×3)", 0.0], ["Ru to 4 Ru; C to 3 Ru; C to 1 Ru; C to 2 Ru", 0.2], ["Ru to 4 Ru; C to 3 Ru; C to 1 Ru; C to 2 Ru; H to 1 Ru", 0.27], ["Ru to 4 Ru; C to 3 Ru; C to 1 Ru (×2)", 0.38], ["Ru to 3 Ru; C to 1 Ru (×2)", 0.72]], "structure_Å": "Ru1 0.00 0.00 1.82; C2 1.80 -0.85 2.15; H3 1.78 -1.81 2.70; C4 3.07 -0.14 2.19; C5 3.12 1.32 2.20; H6 2.25 1.82 2.61; H7 4.07 1.74 2.55; C8 4.30 -0.91 2.23; H9 4.20 -1.94 2.60; H10 5.18 -0.39 2.63; Ru(s) 1.63 -1.00 0.07; Ru(s) 0.23 1.54 0.07; Ru(s) -1.25 -1.04 0.06; Ru(s) 2.97 1.42 0.03; Ru(s) 4.31 -0.96 0.04"}, "run_times": ["a search for a fragment's poses with the learned potential PET-MAD (74 atoms): 352 s on 16 vCPUs (AMD EPYC).", "relaxations with a learned potential, and not DFT (74 atoms): 17 s on one shared H100.", "rev-vdW-DF2 relaxation of a slab, 6 runs (64 to 74 atoms): 29 to 139 s each on 16 vCPUs (AMD EPYC).", "rev-vdW-DF2 single point on a slab, with a search for lower electronic states, 3 runs (64 to 74 atoms): 18 to 319 s each on 16 vCPUs (AMD EPYC).", "r²SCAN+rVV10 single point on a slab, with a search for lower electronic states, 2 runs (64 to 74 atoms): 115 to 143 s each on 16 vCPUs (AMD EPYC).", "optB88-vdW single point on a slab, with a search for lower electronic states, 2 runs (64 to 74 atoms): 35 to 47 s each on 16 vCPUs (AMD EPYC).", "RPBE single point on a slab, with a search for lower electronic states, 2 runs (64 to 74 atoms): 31 to 35 s each on 16 vCPUs (AMD EPYC).", "rev-vdW-DF2 force constants of an adsorbate by finite differences in the DFT code, 2 runs (74 atoms): 393 to 473 s each on 16 vCPUs (AMD EPYC)."]}